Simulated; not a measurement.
{"formula": "CuAsO3", "space_group": "R-3", "property": "surface energy and work function", "of": {"face": "(0 0 0 1)", "termination": "half a plane of As, with 3 O at 1.00 Å beneath it as cut"}, "method": {"name": "r²SCAN on a slab", "program": "dft", "known_error": "In our r²SCAN tests, work functions were 0.2 eV too low on average and up to 0.7 (37 faces of 16 crystals), and five elements' mean surface energies within 21% of measurement; compounds' are untested."}, "notes": ["The surface stress is rough: in our test on one face of a metal, it went from 0.8 to 1.9 N/m with the mesh and the thickness.", "The cut leaves half of one plane on each side, and a face that ends in a whole plane can have very different values.", "The cut breaks 28.2 As–O (1.88 Å) bonds per nm², for the two new faces together.", "The slab is bare and stoichiometric. A learned potential (PET-OMat) chose its cut and starting positions, from which r²SCAN relaxed it, with its middle held. A reconstruction may have been missed, and no other thickness was tried.", "The remaining notes are on the crystal's structure and ground state.", "r²SCAN binds monovalent Cu in oxides too weakly against divalent Cu and the metal, by about 0.1 eV for each Cu atom in our test against measurement. So it makes Cu₂O unstable against CuO and Cu, though the real one is stable.", "r²SCAN puts Cu's and Ag's filled d levels too high, so such a compound's gap is typically 0.8 to 1.5 eV too narrow, and can close."], "caution": "Some of these results are doubtful; see the notes after them.", "values": {"surface_energy_J_per_m2": 0.29, "work_function_eV": 5.16, "tensile_surface_stress_averaged_over_directions_N_per_m": 0.4, "outer_atoms_move_out_from_slab_middle_A": {"As": -0.55}}, "structure": {"cell": {"a": 4.955, "c": 14.847}, "sites": [["Cu", "6c", 0, 0, 0.1187], ["As", "6c", 0, 0, 0.3359], ["O", "18f", 0.0039, 0.3807, 0.93]], "relaxed_in": "r²SCAN", "starting_structure": "a calculated one from the Open Quantum Materials Database", "slab": {"atoms": 30, "thickness_A": 14.8, "surface_cell": {"a": 4.96, "b": 4.95, "gamma": 120.0}}}, "ground_state": {"method": "r²SCAN", "program": "dft", "energy_above_hull_meV_per_atom": 141, "magnetic_order": "none"}, "notes_on_the_results": {"notes": ["Relaxing forms new Cu–O bonds of 1.98 Å.", "The atoms of so soft a crystal can stay where the learned potential left them, with forces under the limit, so the outer atoms' moves are unsure.", "Another cut of this face gives 0.2 J/m².", "The remaining notes are on the crystal's structure and ground state.", "Learned potentials relaxed some other structures of this formula and put them higher, and DFT didn't calculate them, so one may still be lower."]}, "run_times": {"this_property": ["The learned potential PET-OMat, first guess at the structure, which DFT may not use (10 atoms): 8 s on 4 vCPUs (Intel Xeon).", "The learned potential PET-OMat, screening and relaxations of candidate slabs, 3 runs (at most 112 atoms): from 1.9 min (1 face) to 11 min (14 faces) on 16 vCPUs, summing to 16 min.", "r²SCAN relaxation in a fixed cell, 5 runs (cell with vacuum): from 19 s (30 atoms, 64 k-points, 6 steps) to 4.6 min (80 atoms, 20 k-points, 13 steps) on 16 vCPUs (AMD EPYC), summing to 11 min.", "r²SCAN single point, 8 runs: from 14 s (30 atoms, 121 k-points, cell with vacuum) to 2.6 min (80 atoms, 42 k-points, cell with vacuum) on 16 vCPUs (AMD EPYC), summing to 9.6 min.", "Together these used 9.8 vCPU-hours.", "These runs were for 5 cuts of its faces together."]}}